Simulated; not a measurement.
{"formula": "AgC4PN4F2", "space_group": "Pbcm", "property": "elastic stiffness", "method": {"name": "r²SCAN, from the stresses under strains of about 1% with the atoms relaxed, at 0 K", "program": "dft", "known_error": "In our tests of r²SCAN on semiconductors and insulators without moments, the bulk modulus was typically 6% from the measured one (167 crystals), and the shear modulus 4%, mostly too high (57)."}, "notes": ["The constants are the independent ones, in Voigt's notation, with x along a and y in the plane of a and b.", "The first three moduli are a polycrystal's, as Hill's means of Reuss's and Voigt's bounds, and they give the sound speeds and the Debye temperature. The hydrostatic bulk modulus is a single crystal's, in the limit of zero pressure. The minimum conductivity is Cahill's estimate of what vibrations alone would carry in the same solid fully disordered, at high temperature, and isn't the crystal's.", "An elastically stable crystal can still have unstable vibrations.", "The remaining notes are on the crystal's structure and ground state.", "r²SCAN puts Cu's and Ag's filled d levels too high, so such a compound's gap is typically 0.6 to 1.1 eV too narrow, and can close."], "caution": "Some of these results are doubtful; see the notes after them.", "structure": {"cell": {"a": 5.868, "b": 18.685, "c": 7.889}, "sites": [["Ag", "4d", 0.1156, 0.1462, 0.25], ["C", "4d", 0.3267, 0.9782, 0.25], ["C", "4d", 0.4271, 0.2962, 0.25], ["C", "8e", 0.2452, 0.6396, 0.5862], ["P", "4d", 0.4532, 0.8876, 0.25], ["N", "4d", 0.2466, 0.0344, 0.25], ["N", "4d", 0.351, 0.2393, 0.25], ["N", "8e", 0.1197, 0.6546, 0.0205], ["F", "8e", 0.3717, 0.0891, 0.6042]], "relaxed_in": "r²SCAN", "starting_structure": "a calculated one from the Materials Cloud three-dimensional crystals database, as copied in the data set Massive Atomic Diversity"}, "values": {"bulk_modulus_GPa": 10.8, "shear_modulus_GPa": 2.8, "young_modulus_GPa": 7.6, "poisson_ratio": 0.38, "elastically_stable": true, "elastic_constants_GPa": {"C11": 9.3, "C12": 7.4, "C13": 12.0, "C22": 22.9, "C23": 14.3, "C33": 23.4, "C44": 0.6, "C55": 6.9, "C66": 4.2}, "density_g_per_cm3": 2.16, "hydrostatic_bulk_modulus_GPa": 7.9, "bulk_modulus_bounds_GPa": [7.9, 13.7], "shear_modulus_bounds_GPa": [1.7, 3.8], "universal_anisotropy_index": 6.8, "bulk_over_shear_modulus": 3.91, "young_moduli_along_x_y_z_GPa": [3.1, 14.2, 6.6], "linear_compressibilities_along_x_y_z_per_TPa": [154, 26.7, -52.7], "longitudinal_sound_speed_km_per_s": 2.59, "transverse_sound_speed_km_per_s": 1.13, "mean_sound_speed_km_per_s": 1.28, "debye_temperature_K": 145, "minimum_lattice_thermal_conductivity_W_per_m_K": 0.39}, "ground_state": {"method": "r²SCAN", "program": "dft", "energy_above_hull_meV_per_atom": 572, "magnetic_order": "none"}, "notes_on_the_results": {"notes": ["The crystal is so anisotropic that its polycrystal's moduli are only a rough guide.", "Its softest strain costs so little that a small error could make it unstable, so the shear modulus, and all that follows from that, is rough."]}, "run_times": {"this_property": ["r²SCAN relaxation in a fixed cell for the elastic constants, 7 runs (48 atoms, 24 k-points): from 16 s (1 step) to 1.9 min (7 steps) on 16 vCPUs (Intel Xeon), summing to 8.5 min."]}}